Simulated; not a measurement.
{"formula": "ZrCo6Ge6", "space_group": "P6/mmm", "property": "electron–phonon coupling and superconductivity", "method": {"name": "An attempt at harmonic phonons and their coupling to the electrons by linear response in r²SCAN, without spin–orbit coupling", "program": "dft", "known_error": "In our tests, several metals that have been made had an imaginary phonon in PBEsol, and of the 48 that didn't, three had one in r²SCAN."}, "notes": ["The remaining notes are on the crystal's structure and ground state.", "r²SCAN puts the magnetic metals Cr, Fe and Co too low in energy beside many of their compounds, so one that has been made can seem unstable, most of all where that element is among its competing phases."], "values": {"electron_phonon_coupling_lambda": null, "superconducting_temperature_K": null}, "structure": {"cell": {"a": 5.021, "c": 7.684}, "sites": [["Zr", "1a", 0, 0, 0], ["Co", "6i", 0.5, 0, 0.2504], ["Ge", "2c", "1/3", "2/3", 0], ["Ge", "2d", "1/3", "2/3", 0.5], ["Ge", "2e", 0, 0, 0.3404]], "relaxed_in": "r²SCAN", "starting_structure": "a measured one from the Crystallography Open Database"}, "ground_state": {"method": "r²SCAN", "program": "dft", "energy_above_hull_meV_per_atom": 60, "magnetic_order": "none"}, "notes_on_the_results": {"notes": ["No value is given. In r²SCAN it has an imaginary harmonic phonon, of 9.2i meV at q = (0, 0, 0.5) in the reciprocal axes of the cell that is given. The crystal may distort, or be held by its atoms' own motion, or the functional may be wrong. In that phonon, Co has 100% of the atoms' mean square displacement. That displacement is 100% in the plane of a and b. Of the mean square motion between Co and its nearest neighbours (Ge and Co), 10% is along the bonds and the rest across them."]}, "run_times": {"this_property": ["r²SCAN single point, 2 runs (13 atoms): 8 s (75 k-points) and 16 s (700 k-points) on 4 vCPUs (AMD EPYC).", "r²SCAN relaxation (13 atoms, 320 k-points, 2 steps): 6 s on 16 vCPUs (AMD EPYC).", "r²SCAN DFPT electron–phonon coupling with its ground state, Boltzmann resistivity and Eliashberg equations, stopped early after an imaginary phonon (13 atoms, 144 k-points, 18-point q-mesh): 2.5 min on 60 vCPUs (Intel Xeon).", "Together these used 2.6 vCPU-hours."]}}